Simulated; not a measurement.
{"material": "amorphous SiO₂/largely crystalline HfO₂ with an oxide layer of 75% Th and 25% Mo", "family": "dipole layers between amorphous silica and largely crystalline hafnia", "design": {"dopant": "Mo", "codopant": "Th", "share": 75}, "added_cations_1e14_per_cm2": {"Mo": 1.81, "Th": 5.44}, "method": "Learned potentials made this structure. NEP89 quenched the two films, and PET-MAD relaxed them, and then, with every mass set to 25 u, melted the middle of the stack at 5000 K, held it at 3200 K for 4.5 ps, cooled it to 1400 K in 9 ps and then to 100 K, and relaxed it. r²SCAN at 500 eV (PAW, Γ point, dipole correction) then relaxed it for up to 12 steps, towards 0.12 eV/Å. Atoms tagged 0 stayed where the potentials put them, and those tagged 2 moved as one body. The undoped stacks' and crystalline oxides' values were calculated beforehand in the DFT code, with the same PAW files. A threshold shift is the vacuum step of a blank, which is the same stack with a layer of HfO₂, less this stack's.", "check_against_measurements": "This method missed its check: for six elements, differences between mean shifts were 0.32 V off, where 0.25 was allowed and predicting no change gives 0.44. That supports a large change's direction, and not its size. The other quantities are unchecked. No measured shift was compared for Mo. No measured shift was compared for Th.", "limits": "There is no silicon channel, gate metal or fixed charge, and the layer was put at the interface by hand. The potentials have no explicit long-range electrostatics. PET-MAD's energies favour large dipoles more than r²SCAN's do, so it probably exaggerates differences between layers. The slab's free faces can set its gap. The melt's height is fixed by an assumed volume for each oxide, which the added thickness mostly repeats.", "note": "This is one small glass. Its step scatters from glass to glass by 0.6 to 1.2 V, depending on the layer, so only the mean of many is a prediction. A state's shares are as the DFT code divides it among the atoms, and another division would give other shares.", "zero_of_the_shifts": "The blank only adds HfO₂ to HfO₂, which should shift nothing, yet its vacuum step lies 0.26 ± 0.05 V from that of the stack with no layer, for an unknown cause. So the zero of these shifts is unsure by about that much, and those from the blank were mostly more negative than the measured ones.", "threshold_shift_of_all_cells_V": {"mean": -0.302, "standard_error": 0.068, "cells": 125, "mean_from_the_stack_with_no_layer": -0.033}, "r2SCAN": {"vacuum_step_hafnia_less_silica_eV": 0.197, "slab_gap_eV": 2.94, "highest_filled_state_shares": {"Si": 0.0, "O": 0.94, "Hf": 0.05, "Mo": 0.0, "Th": 0.01}, "lowest_empty_state_shares": {"Si": 0.0, "O": 0.4, "Hf": 0.01, "Mo": 0.56, "Th": 0.04}, "threshold_shift_V": -1.725, "largest_force_left_eV_per_angstrom": 0.108, "dopants": {"Mo": {"effective_coordination_number": 4.01, "oxygen_bond_angstrom": 1.787, "share_of_its_oxygens_on_Si": 0.0, "share_of_its_oxygens_on_Hf": 0.25}, "Th": {"effective_coordination_number": 5.0, "oxygen_bond_angstrom": 2.309, "share_of_its_oxygens_on_Si": 0.14, "share_of_its_oxygens_on_Hf": 0.45}}, "Si_O_Si_bridges": 46, "oxygens_on_one_Si": 4, "O_O_bonds": 0}, "structure_from_the_learned_potentials": {"cell_angstrom": [10.5, 10.5, 30.0], "elements": "Si O O O O O O O O O Si O Si O O Si Si Si O O O O Si O O O O O Si O O Si O O O Si Si O O O O O O O O Si O Si O O Si Si Si O Si Si Si Si O O Si O O Si O O O Si O O Si O O O Hf Hf Hf O O Hf Hf O O O O Hf O O O Hf O O Hf O O O Hf O O Hf Hf Hf O Hf O O O O Hf O Hf O O O Hf Hf O O O O Hf O Hf O Hf O O O O Hf O O O O O O O Hf O O O O Hf Hf O Mo Th O O Th O O O O Th O O O O O O Th O O O Mo Th Th O O", "tags": "10111111100010110000100100100100111111000100100010111111100011001100011121121111111122221112121212122121122122222111212221212212122211211121122211111111111111111111111111", "positions_angstrom": [[6.957, 4.438, 11.565], [1.604, 3.578, 8.631], [9.143, 1.407, 9.752], [4.854, 2.118, 12.485], [7.895, 5.668, 11.984], [9.774, 7.377, 11.938], [7.037, 0.359, 11.921], [5.866, 4.782, 10.405], [7.953, 9.644, 9.753], [5.848, 6.997, 8.994], [1.526, 3.075, 7.098], [8.261, 9.441, 5.366], [9.189, 2.348, 11.055], [1.726, 1.472, 7.032], [1.87, 7.559, 11.854], [2.238, 6.562, 10.592], [8.939, 3.014, 6.013], [4.393, 4.19, 7.04], [9.164, 0.213, 7.49], [5.529, 4.785, 5.981], [4.04, 1.186, 10.263], [5.599, 0.946, 6.195], [9.341, 0.075, 5.872], [9.24, 6.88, 15.06], [7.541, 5.536, 7.551], [2.897, 3.779, 6.434], [5.085, 10.231, 17.082], [0.413, 10.182, 5.61], [8.28, 0.438, 8.81], [4.785, 5.677, 17.069], [4.138, 5.215, 8.272], [7.196, 8.347, 5.999], [0.118, 3.067, 10.913], [7.287, 8.17, 11.741], [0.373, 9.211, 10.4], [0.441, 8.453, 11.854], [1.569, 8.896, 9.34], [6.332, 4.082, 12.987], [1.435, 9.415, 7.85], [3.192, 10.084, 5.962], [8.231, 4.339, 5.309], [9.157, 1.669, 12.545], [5.116, 2.912, 7.735], [6.744, 0.899, 8.525], [8.423, 6.802, 9.716], [7.1, 5.345, 5.991], [7.702, 2.66, 7.036], [7.386, 6.855, 8.495], [2.873, 9.444, 10.125], [7.171, 6.848, 5.311], [1.45, 3.689, 10.258], [4.922, 5.797, 9.572], [3.514, 1.83, 11.658], [7.897, 3.3, 10.93], [4.252, 10.189, 9.755], [8.346, 7.034, 11.322], [6.924, 9.551, 11.005], [1.708, 10.411, 6.594], [7.702, 8.119, 7.528], [9.097, 1.572, 5.221], [5.664, 2.801, 13.702], [2.435, 5.05, 16.157], [4.488, 10.1, 8.191], [6.295, 1.896, 7.333], [1.752, 7.294, 9.233], [2.703, 3.128, 11.118], [5.653, 8.899, 6.016], [4.717, 10.113, 6.582], [10.487, 3.394, 6.524], [1.375, 5.236, 10.687], [7.9, 0.802, 13.227], [3.83, 6.36, 10.618], [4.734, 5.968, 24.779], [8.988, 5.677, 20.515], [5.268, 5.824, 19.067], [6.173, 9.471, 23.252], [10.431, 2.333, 19.29], [6.473, 4.21, 19.201], [3.696, 6.123, 20.301], [7.805, 0.607, 20.658], [10.41, 9.393, 19.4], [3.772, 1.138, 18.943], [6.445, 2.429, 21.167], [8.961, 2.56, 20.634], [2.293, 5.97, 24.728], [0.923, 2.47, 23.247], [9.985, 9.47, 24.779], [5.058, 0.721, 22.961], [2.52, 2.246, 16.506], [4.076, 3.669, 16.739], [9.203, 7.745, 19.106], [10.307, 7.72, 22.964], [5.224, 2.426, 19.444], [5.06, 7.719, 22.966], [0.97, 4.182, 19.204], [10.309, 4.221, 22.963], [2.579, 7.801, 20.71], [2.293, 2.47, 24.72], [6.443, 6.025, 21.082], [8.839, 4.218, 24.356], [6.176, 2.47, 23.257], [7.722, 4.19, 20.758], [9.985, 5.969, 24.779], [7.611, 7.806, 20.53], [0.524, 9.444, 17.359], [5.059, 4.219, 22.965], [2.334, 0.718, 22.765], [9.308, 2.864, 17.733], [0.924, 5.971, 23.253], [2.293, 9.474, 24.726], [3.587, 4.217, 24.353], [7.544, 2.472, 24.735], [7.587, 4.215, 22.772], [6.696, 1.015, 19.037], [2.501, 4.173, 20.58], [0.029, 6.098, 19.343], [7.586, 0.725, 22.772], [1.218, 2.458, 21.085], [7.586, 7.72, 22.771], [4.734, 9.469, 24.776], [3.587, 0.718, 24.35], [1.232, 5.938, 21.119], [6.173, 5.968, 23.255], [7.862, 4.568, 15.921], [3.588, 7.718, 24.354], [7.543, 9.473, 24.726], [8.41, 10.031, 14.003], [2.337, 4.221, 22.766], [1.138, 9.47, 21.131], [8.838, 7.719, 24.355], [9.987, 2.468, 24.776], [10.307, 0.719, 22.961], [4.153, 6.758, 14.567], [3.753, 2.539, 20.984], [4.734, 2.467, 24.779], [3.525, 9.435, 20.235], [1.272, 0.71, 19.142], [2.657, 0.765, 20.673], [7.544, 5.971, 24.728], [9.209, 0.564, 18.988], [7.923, 9.694, 16.623], [2.336, 7.719, 22.77], [0.924, 9.47, 23.251], [8.839, 0.719, 24.355], [4.862, 9.293, 14.553], [3.065, 6.695, 15.902], [2.842, 10.358, 17.404], [2.034, 10.427, 15.181], [5.626, 2.588, 17.325], [6.016, 8.53, 16.466], [8.953, 9.428, 20.887], [3.607, 7.997, 17.11], [6.916, 1.784, 14.158], [1.312, 7.694, 19.172], [10.018, 9.241, 15.415], [3.838, 3.986, 18.868], [5.362, 9.42, 10.617], [10.485, 4.101, 14.851], [2.591, 0.954, 12.671], [10.026, 1.113, 15.541], [10.118, 5.658, 17.383], [1.205, 2.09, 14.754], [6.496, 9.459, 21.095], [0.621, 9.351, 13.15], [6.361, 7.508, 18.804], [9.424, 5.253, 15.783], [7.774, 1.478, 17.069], [3.055, 9.261, 13.566], [4.665, 3.26, 14.849], [1.74, 7.674, 15.174]]}, "structure_after_r2SCAN": {"cell_angstrom": [10.5, 10.5, 30.0], "elements": "Si O O O O O O O O O Si O Si O O Si Si Si O O O O Si O O O O O Si O O Si O O O Si Si O O O O O O O O Si O Si O O Si Si Si O Si Si Si Si O O Si O O Si O O O Si O O Si O O O Hf Hf Hf O O Hf Hf O O O O Hf O O O Hf O O Hf O O O Hf O O Hf Hf Hf O Hf O O O O Hf O Hf O O O Hf Hf O O O O Hf O Hf O Hf O O O O Hf O O O O O O O Hf O O O O Hf Hf O Mo Th O O Th O O O O Th O O O O O O Th O O O Mo Th Th O O", "tags": "10111111100010110000100100100100111111000100100010111111100011001100011121121111111122221112121212122121122122222111212221212212122211211121122211111111111111111111111111", "positions_angstrom": [[7.016, 4.442, 11.551], [1.604, 3.578, 8.631], [9.156, 1.407, 9.729], [4.979, 2.104, 12.303], [7.907, 5.695, 12.0], [9.744, 7.455, 11.958], [7.071, 0.372, 11.856], [5.906, 4.778, 10.396], [7.939, 9.626, 9.72], [5.848, 6.997, 8.994], [1.526, 3.075, 7.098], [8.261, 9.441, 5.366], [9.239, 2.351, 11.032], [1.726, 1.472, 7.032], [1.856, 7.545, 11.809], [2.233, 6.547, 10.567], [8.939, 3.014, 6.013], [4.393, 4.19, 7.04], [9.164, 0.213, 7.49], [5.529, 4.785, 5.981], [3.965, 1.236, 10.158], [5.599, 0.946, 6.195], [9.341, 0.075, 5.872], [9.309, 6.94, 14.997], [7.541, 5.536, 7.551], [2.897, 3.779, 6.434], [5.376, 10.265, 16.925], [0.413, 10.182, 5.61], [8.28, 0.438, 8.81], [4.941, 5.699, 16.886], [4.138, 5.215, 8.272], [7.196, 8.347, 5.999], [0.212, 2.989, 10.91], [7.221, 8.158, 11.696], [0.353, 9.176, 10.35], [0.459, 8.472, 11.832], [1.574, 8.878, 9.328], [6.419, 4.026, 12.968], [1.435, 9.415, 7.85], [3.192, 10.084, 5.962], [8.231, 4.339, 5.309], [9.17, 1.669, 12.504], [5.116, 2.912, 7.735], [6.744, 0.899, 8.525], [8.425, 6.803, 9.714], [7.1, 5.345, 5.991], [7.702, 2.66, 7.036], [7.386, 6.855, 8.495], [2.858, 9.456, 10.128], [7.171, 6.848, 5.311], [1.481, 3.712, 10.253], [4.935, 5.782, 9.58], [3.56, 1.924, 11.577], [8.007, 3.372, 10.867], [4.22, 10.221, 9.744], [8.336, 7.057, 11.324], [6.908, 9.555, 10.974], [1.708, 10.411, 6.594], [7.702, 8.119, 7.528], [9.097, 1.572, 5.221], [5.711, 2.729, 13.608], [2.695, 5.041, 15.809], [4.488, 10.1, 8.191], [6.295, 1.896, 7.333], [1.811, 7.288, 9.188], [2.814, 3.272, 11.062], [5.653, 8.899, 6.016], [4.717, 10.113, 6.582], [10.487, 3.394, 6.524], [1.309, 5.258, 10.645], [7.95, 0.758, 13.167], [3.822, 6.313, 10.62], [4.969, 6.03, 24.59], [9.195, 5.75, 20.353], [5.484, 5.879, 18.894], [6.408, 9.533, 23.064], [10.661, 2.387, 19.074], [6.698, 4.275, 19.01], [3.91, 6.199, 20.117], [8.035, 0.671, 20.476], [10.624, 9.453, 19.224], [4.001, 1.227, 18.791], [6.674, 2.502, 20.99], [9.188, 2.648, 20.413], [2.528, 6.032, 24.539], [1.158, 2.532, 23.058], [10.22, 9.532, 24.59], [5.293, 0.783, 22.772], [2.636, 2.289, 16.504], [4.196, 3.68, 16.621], [9.414, 7.803, 18.93], [10.542, 7.782, 22.776], [5.445, 2.499, 19.284], [5.294, 7.781, 22.777], [1.192, 4.243, 19.029], [10.544, 4.283, 22.774], [2.774, 7.858, 20.502], [2.528, 2.532, 24.532], [6.644, 6.094, 20.876], [9.074, 4.28, 24.167], [6.411, 2.532, 23.068], [7.943, 4.251, 20.572], [10.22, 6.031, 24.59], [7.824, 7.865, 20.325], [0.748, 9.478, 17.21], [5.293, 4.281, 22.776], [2.569, 0.78, 22.576], [9.571, 2.905, 17.502], [1.159, 6.033, 23.064], [2.528, 9.536, 24.537], [3.821, 4.28, 24.164], [7.778, 2.535, 24.546], [7.821, 4.277, 22.583], [6.923, 1.116, 18.87], [2.72, 4.24, 20.407], [0.23, 6.144, 19.175], [7.821, 0.787, 22.583], [1.446, 2.5, 20.886], [7.82, 7.782, 22.582], [4.968, 9.531, 24.588], [3.822, 0.78, 24.162], [1.45, 6.001, 20.935], [6.408, 6.031, 23.066], [7.992, 4.565, 15.806], [3.822, 7.78, 24.166], [7.778, 9.535, 24.537], [8.46, 9.961, 13.885], [2.571, 4.283, 22.578], [1.375, 9.529, 20.952], [9.073, 7.781, 24.166], [10.222, 2.53, 24.587], [10.542, 0.781, 22.772], [4.514, 6.79, 14.363], [3.978, 2.612, 20.832], [4.969, 2.529, 24.59], [3.638, 9.47, 19.796], [1.489, 0.762, 18.955], [2.86, 0.848, 20.477], [7.778, 6.033, 24.539], [9.43, 0.627, 18.822], [8.158, 9.722, 16.508], [2.571, 7.781, 22.582], [1.158, 9.532, 23.062], [9.074, 0.781, 24.167], [5.016, 9.424, 14.362], [3.392, 6.693, 15.664], [3.124, 10.319, 17.304], [2.225, 10.501, 15.078], [5.808, 2.668, 17.142], [6.255, 8.559, 16.25], [9.17, 9.486, 20.712], [3.898, 8.028, 16.884], [6.954, 1.722, 14.102], [1.503, 7.726, 18.985], [10.181, 9.272, 15.321], [4.048, 4.058, 18.718], [5.329, 9.481, 10.628], [10.595, 4.179, 14.682], [2.624, 1.102, 12.603], [10.125, 1.114, 15.371], [10.278, 5.67, 17.234], [1.368, 2.156, 14.73], [6.708, 9.523, 20.886], [0.711, 9.426, 13.065], [6.591, 7.538, 18.569], [9.54, 5.283, 15.654], [7.952, 1.533, 16.903], [3.202, 9.351, 13.442], [4.624, 3.122, 14.691], [2.057, 7.702, 14.961]]}, "run_times": ["melt and quench of 2 cells with the learned potential PET-MAD, 64 runs (170 atoms): 2,316 to 6,025 s each on 4 vCPUs (AMD EPYC, Intel Xeon).", "r²SCAN relaxation, 127 runs (170 atoms): 137 to 1,621 s each on 16 vCPUs (AMD EPYC, Intel Xeon).", "HSE06 single point, 4 runs (170 atoms): 528 to 2,302 s each on 16 vCPUs (AMD EPYC, Intel Xeon)."]}